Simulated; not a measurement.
{"formula": "Ba5Ir2O10", "space_group": "C222_1", "property": "refractive index and optical absorption", "method": {"name": "r²SCAN by independent particles, moved to HSE06's gap, without excitons, local fields, phonons or spin–orbit coupling", "program": "dft", "known_error": "We have no test on magnets, and in our tests on 54 other crystals with direct gaps over 1.2 eV, it missed the refractive index measured below the gap by 3% on average."}, "notes": ["Spin–orbit coupling, which is left out, may change the gap and this spectrum.", "The onsets share the error of HSE06's gap. In our one test on a magnet of a 4d or 5d metal HSE06's gap was about 2 eV wider than the measured one, and in 44 magnetic insulators of 3d metals it missed by 0.7 eV on average.", "The remaining notes are on the crystal's structure and ground state.", "The magnetic orders were compared without spin–orbit coupling, which is strong on Ir, and can change which is lowest.", "r²SCAN can choose the wrong magnetic order, or give one to a crystal that really has none."], "caution": "Some of these results are doubtful; see the notes after them.", "structure": {"cell": {"a": 6.002, "b": 10.365, "c": 17.827}, "sites": [["Ba", "4b", 0, 0.1655, 0.25], ["Ba", "8c", 0.0071, 0.4991, 0.3674], ["Ba", "8c", 0.0231, 0.1629, 0.0155], ["Ir", "8c", 0.0072, 0.1673, 0.6782], ["O", "4a", 0.3689, 0, 0], ["O", "4b", 0, 0.6789, 0.25], ["O", "8c", 0.0203, 0.0118, 0.6192], ["O", "8c", 0.2165, 0.2431, 0.8838], ["O", "8c", 0.2345, 0.0959, 0.7508], ["O", "8c", 0.2416, 0.2392, 0.616]], "relaxed_in": "r²SCAN", "starting_structure": "a guess, made by putting other elements into another crystal's structure, and relaxing or resizing it with learned potentials"}, "values": {"refractive_index_at_long_wavelengths": 2.61, "electronic_permittivity": 6.81, "refractive_index_at_589_nm": 2.27, "refractive_index_at_589_nm_by_polarisation": {"along a": 1.71, "along b": 1.81, "along c": 3.08}, "birefringence_at_long_wavelengths": 0.488, "birefringence_at_589_nm": 1.375, "abbe_number": null, "onset_of_direct_absorption_at_1_per_μm_eV": 1.33, "onset_above_band_gap_eV": 0.0, "onset_of_direct_absorption_at_10_per_μm_eV": 1.42, "direct_absorption_at_589_nm_per_μm": 7.9, "efficiency_of_an_ideal_solar_cell_0.5_μm_thick_by_direct_absorption_percent": 33.1}, "ground_state": {"method": "r²SCAN", "program": "dft", "energy_above_hull_meV_per_atom": 0, "magnetic_order": "antiferromagnetic"}, "notes_on_the_results": {"notes": ["Every transition is moved up by 1.04 eV, which makes the least direct gap 1.33 eV, as in HSE06. That is also its band gap.", "The transition across r²SCAN's least direct gap is forbidden or nearly so: its Kane energy 2|p|²/m is under 0.01 eV. No transition at that point up to 3.0 eV higher has a mean Kane energy of 1 eV. But absorption is strong just above that gap, so the transition across the least direct gap doesn't describe the edge.", "The polarisations' onsets lie close together: their spread, from where one reaches 1 per μm to where all do, is 0.02 eV.", "Up to 8 eV, the mean ε₂, smoothed, has 5 peaks, of which the lowest in energy and the most prominent are 7.8 at 1.5 eV, 6.3 at 2.5 eV, 1.8 at 3.5 eV and 5.6 at 7.1 eV.", "Light of 589 nm lies above the direct gap, so the index there is the real part of a complex one, which we haven't tested and which can change fast with the wavelength. The mean index doesn't rise from 656 nm to 486, where it is 1.93 and 1.64, so it has no Abbe number.", "Sunlight (AM1.5G) offers 35.2 mA/cm² above the band gap of 1.33 eV, of which a film 500 nm thick on a mirror, with no reflection at its front, absorbs 34.7. With only the radiative loss of a perfect absorber with that gap, a film's efficiency would be 33.1%. That is as uncertain as the absorption near the edge.", "The shift exceeds the gap that it corrects, so the strength of the absorption near the edge is uncertain. Where that absorption is strong, the index is uncertain too, even at long wavelengths. In a magnet one shift for all transitions is crude, and those within an ion's own shell, which colour many such crystals, are missing. If p, d or f levels of Ir form a band edge, spin–orbit coupling mixes them, which can brighten a weak or forbidden transition, though not one that parity forbids.", "HSE06 can hold up moments and open a false gap in a compound of a 4d or 5d metal that is really a metal, as many ruthenates and molybdates are.", "The remaining notes are on the crystal's structure and ground state.", "The crystal's relaxation began in space group Cmc2_1 with 34 atoms in the primitive cell, and didn't keep that symmetry.", "The ground state's band edges weren't searched for again with spin–orbit coupling, so its gap with that may be too wide.", "Without a U, the gap in r²SCAN of a compound with moments on an open d shell can be several times too narrow.", "By the formula's charges, its Ir has four 5d electrons, and in an octahedron spin–orbit coupling usually leaves such an ion with no moment (J = 0). So the real crystal may well have no moments on Ir, and no order of them. In our tests K₂OsBr₆ and Ba₂YIrO₆ kept their moments even with the coupling, though both are really non-magnetic (Warzanowski et al., doi:10.1103/PhysRevB.108.125120, 2023; and Hammerath et al., arXiv:1707.06027, 2017)."]}, "run_times": {"this_property": ["HSE06 single point with band energies (68 atoms, 6 k-points, bands at 2 k-points, spin-polarised): 37 min on 32 vCPUs (AMD EPYC).", "r²SCAN single point with independent-particle optics (68 atoms, 40 k-points, 364 empty bands, spin-polarised): 2.3 h on 32 vCPUs (AMD EPYC).", "r²SCAN single point with independent-particle optics (68 atoms, 40 k-points, 1 k-point for the optics, 219 empty bands, spin-polarised): 14 min on 16 vCPUs (AMD EPYC).", "Together these used 97 vCPU-hours."]}}